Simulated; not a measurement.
{"material": "monolayer MoS₂ on Ta₂Se", "family": "contacts to monolayer semiconductors", "design": {"channel": "MoS2", "contact": "Ta2Se", "face": null}, "system": "monolayer MoS₂ on Ta₂Se", "channel": "MoS₂", "contact": "Ta₂Se", "contact_structure": "tetragonal", "contact_face": "(001)", "method": "One unstrained sheet on a slab of the contact, relaxed in r²SCAN+rVV10 by our DFT code, with 0.1 eV of Gaussian smearing, from a structure that the learned potential PET-MAD had chosen and relaxed. The free sheet's HSE06 band edges, with spin–orbit shifts from r²SCAN in VASP, are placed by the electrostatic potential at the sheet's innermost atoms. The values are the cells' weighted mean.", "check_against_measurements": {"summary": "Against published spectra of 18 monolayers on clean conductors (such as those of Bruix et al.), hole barriers were 0.20 eV off (root mean square, and 0.64 at worst), and the change from one channel to another 0.13 eV off, while three monolayer transistors' electron barriers (Xing et al. and Liu et al.) were 0.16 to 0.63 eV under the calculated ones. The change from one contact to another is much less sure: in those spectra it was 0.23 eV off, no better than predicting no change (0.20), and in devices, mostly of thicker flakes that were calculated as one sheet, it was 0.34 eV off against 0.42, a gain that rests on one laboratory's series, with only 5 of 14 large calculated changes measured at half their size or more. One more measured contact gave no result, as its relaxation didn't settle. A later comparison, with one spectrum each of MoSSe, WSSe, PtTe₂, phosphorene, arsenene and PbI₂ (such as that of Sakano et al.), was worse: their hole barriers were 0.38 eV off (0.73 for phosphorene), and a change of channel 0.41 eV, against 0.73 for predicting none. Beyond those, only the dichalcogenides of Mo and W, PtSe₂, InSe and GaSe were compared. The other properties, the metallic compounds and most of the other contacts weren't.", "properties": {"electron barrier": {"bar": "missed, with an error of 0.23 eV in a change of contact in spectra, against 0.20 for predicting no change, though it met the bar in devices and, over all the spectra, for a change of channel", "least_change_taken_as_resolved": "0.45 eV"}, "hole barrier": {"bar": "missed, with an error of 0.23 eV in a change of contact in spectra, against 0.20 for predicting no change, though it met the bar in devices and, over all the spectra, for a change of channel", "least_change_taken_as_resolved": "0.45 eV"}}, "failed": {"a barrier's change between two contacts, against spectra": "an error in a change of 0.23 eV, against a bar of 0.40 and 0.20 for predicting no change, though it beat that against devices"}}, "limits": "This is an ideal, clean and static contact to an undoped sheet, unlike a metal that is evaporated straight onto one. The free sheet's edges are moved rigidly, which leaves out the contact's screening of the gap and the mixing of their states. Barriers read from transistors can be far lower. Only pure Fe, Co and Ni have spin, and no charge density wave is looked for, though a contact's free top layer can relax into one. The sheet can shift one thin slab's work function by up to about 0.3 eV.", "definitions": "The electron barrier is the sheet's conduction edge less the Fermi level, and the hole barrier the Fermi level less its valence edge. The spacing is between the two facing planes of atoms. The work of separation parts the two without letting either relax.", "free_sheet": {"structure": "2H", "lattice_A": [3.172, 3.172], "ionisation_energy_eV": 6.305, "electron_affinity_eV": 4.228}, "values": {"electron_barrier_eV": 0.167, "hole_barrier_eV": 1.911, "work_function_of_slab_underside_eV": 3.754, "vacuum_level_change_on_adding_sheet_eV": 0.638, "rigid_work_of_separation_J_per_m2": 0.361, "spacing_between_outer_planes_A": 3.275}, "cells": [{"contact_thickness": "1 layer", "contact_strains": [0.0094, -0.0009], "area_A2": 183.02, "weight": 0.575, "values": {"electron_barrier_eV": 0.168, "hole_barrier_eV": 1.91, "work_function_of_slab_underside_eV": 3.762, "vacuum_level_change_on_adding_sheet_eV": 0.632, "rigid_work_of_separation_J_per_m2": 0.359, "spacing_between_outer_planes_A": 3.277}, "largest_force_eV_per_A": 0.012, "structure_from_learned_potential": {"cell_A": [[-4.758, -8.242, 0.0], [14.275, -13.736, 0.0], [0.0, 0.0, 27.554]], "symbols": ["Mo", "S", "S", "Mo", "S", "S", "Mo", "S", "S", "Mo", "S", "S", "Mo", "S", "S", "Mo", "S", "S", "Mo", "S", "S", "Mo", "S", "S", "Mo", "S", "S", "Mo", "S", "S", "Mo", "S", "S", "Mo", "S", "S", "Mo", "S", "S", "Mo", "S", "S", "Mo", "S", "S", "Mo", "S", "S", "Mo", "S", "S", "Mo", "S", "S", "Mo", "S", "S", "Mo", "S", "S", "Mo", "S", "S", "Se", "Se", "Se", "Se", "Se", "Se", "Se", "Se", "Se", "Se", "Se", "Se", "Se", "Se", "Se", "Se", "Ta", "Ta", "Ta", "Ta", "Ta", "Ta", "Ta", "Ta", "Ta", "Ta", "Ta", "Ta", "Ta", "Ta", "Ta", "Ta", "Ta", "Ta", "Ta", "Ta", "Ta", "Ta", "Ta", "Ta", "Ta", "Ta", "Ta", "Ta", "Ta", "Ta", "Ta", "Ta", "Ta", "Ta", "Ta", "Ta", "Ta", "Ta", "Ta", "Ta", "Ta", "Ta", "Ta", "Ta", "Ta", "Ta", "Ta", "Ta", "Ta", "Ta", "Ta", "Ta", "Ta", "Ta", "Ta", "Ta", "Ta", "Ta", "Ta", "Ta", "Ta", "Ta", "Ta", "Ta", "Se", "Se", "Se", "Se", "Se", "Se", "Se", "Se", "Se", "Se", "Se", "Se", "Se", "Se", "Se", "Se"], "positions_A": [[10.839, -35.43, 18.982], [10.839, -33.594, 20.533], [10.843, -33.599, 17.418], [9.254, -32.681, 18.976], [9.251, -30.851, 20.538], [9.26, -30.842, 17.424], [7.668, -29.932, 18.98], [7.663, -28.103, 20.544], [7.668, -28.093, 17.432], [6.081, -27.185, 18.986], [6.077, -25.351, 20.541], [6.077, -25.35, 17.43], [17.188, -40.924, 18.988], [17.184, -39.088, 20.541], [17.184, -39.093, 17.428], [15.599, -38.176, 18.983], [15.595, -36.34, 20.534], [15.597, -36.343, 17.419], [14.01, -35.427, 18.976], [14.008, -33.598, 20.537], [14.019, -33.587, 17.423], [12.426, -32.679, 18.979], [12.422, -30.853, 20.547], [12.431, -30.836, 17.438], [10.839, -29.931, 18.99], [10.837, -28.1, 20.55], [10.835, -28.094, 17.446], [9.249, -27.183, 18.993], [9.252, -25.348, 20.545], [9.247, -25.355, 17.434], [7.665, -24.437, 18.985], [7.669, -22.606, 20.542], [7.671, -22.606, 17.428], [18.768, -38.174, 18.982], [18.768, -36.342, 20.539], [18.772, -36.338, 17.426], [17.184, -35.427, 18.98], [17.185, -33.601, 20.546], [17.193, -33.589, 17.437], [15.601, -32.682, 18.992], [15.601, -30.851, 20.554], [15.602, -30.846, 17.454], [14.012, -29.933, 19.0], [14.014, -28.096, 20.55], [14.005, -28.108, 17.444], [12.424, -27.185, 18.993], [12.427, -25.348, 20.54], [12.423, -25.36, 17.428], [10.839, -24.44, 18.983], [10.842, -22.607, 20.538], [10.845, -22.609, 17.425], [9.256, -21.693, 18.983], [9.256, -19.861, 20.543], [9.259, -19.861, 17.432], [20.36, -35.429, 18.986], [20.363, -33.6, 20.548], [20.365, -33.597, 17.44], [18.775, -32.684, 18.995], [18.777, -30.848, 20.549], [18.771, -30.857, 17.443], [17.188, -29.935, 18.996], [17.186, -28.095, 20.54], [17.18, -28.111, 17.428], [-0.002, 0.007, 14.162], [-2.371, -4.12, 14.163], [0.901, -3.259, 14.162], [-1.482, -7.381, 14.163], [1.797, -6.526, 14.144], [5.064, -5.66, 14.148], [-0.59, -10.641, 14.162], [2.68, -9.786, 14.15], [5.947, -8.923, 14.134], [3.572, -13.044, 14.162], [6.838, -12.186, 14.154], [10.104, -11.322, 14.147], [4.46, -16.302, 14.15], [7.735, -15.447, 14.164], [11.004, -14.59, 14.165], [8.624, -18.708, 14.165], [12.192, -12.53, 12.953], [9.815, -16.652, 12.953], [-1.187, -2.058, 12.955], [-3.568, -6.178, 12.954], [-0.293, -5.321, 12.953], [2.978, -4.46, 12.947], [-2.675, -9.441, 12.951], [0.596, -8.584, 12.946], [3.869, -7.724, 12.94], [1.488, -11.844, 12.945], [4.758, -10.988, 12.942], [8.029, -10.126, 12.943], [7.14, -6.862, 12.942], [5.651, -14.247, 12.946], [8.921, -13.39, 12.949], [6.543, -17.508, 12.948], [-0.001, -0.0, 11.337], [-2.377, -4.123, 11.337], [0.894, -3.264, 11.335], [-1.486, -7.385, 11.336], [1.786, -6.527, 11.328], [5.057, -5.667, 11.328], [-0.594, -10.646, 11.336], [2.677, -9.789, 11.33], [5.948, -8.93, 11.324], [3.57, -13.05, 11.334], [6.84, -12.192, 11.331], [10.11, -11.332, 11.33], [4.461, -16.312, 11.33], [7.734, -15.454, 11.337], [11.005, -14.596, 11.336], [8.625, -18.717, 11.336], [12.194, -12.534, 9.808], [9.814, -16.655, 9.808], [-1.19, -2.06, 9.808], [-3.569, -6.181, 9.808], [-0.297, -5.323, 9.808], [2.974, -4.464, 9.808], [-2.677, -9.444, 9.808], [0.595, -8.585, 9.808], [3.866, -7.727, 9.808], [1.487, -11.848, 9.808], [4.758, -10.989, 9.808], [8.03, -10.131, 9.808], [7.138, -6.868, 9.808], [5.651, -14.252, 9.808], [8.922, -13.393, 9.808], [6.543, -17.514, 9.808], [0.0, 0.0, 8.203], [-2.379, -4.121, 8.203], [0.892, -3.262, 8.203], [-1.487, -7.383, 8.203], [1.784, -6.525, 8.203], [5.056, -5.666, 8.203], [-0.595, -10.646, 8.203], [2.677, -9.787, 8.203], [5.948, -8.929, 8.203], [3.569, -13.05, 8.203], [6.84, -12.191, 8.203], [10.112, -11.333, 8.203], [4.461, -16.312, 8.203], [7.732, -15.454, 8.203], [11.004, -14.595, 8.203], [8.625, -18.716, 8.203], [12.194, -12.534, 7.0], [9.814, -16.655, 7.0], [-1.19, -2.06, 7.0], [-3.569, -6.181, 7.0], [-0.297, -5.323, 7.0], [2.974, -4.464, 7.0], [-2.677, -9.444, 7.0], [0.595, -8.585, 7.0], [3.866, -7.727, 7.0], [1.487, -11.848, 7.0], [4.758, -10.989, 7.0], [8.03, -10.131, 7.0], [7.138, -6.868, 7.0], [5.651, -14.252, 7.0], [8.922, -13.393, 7.0], [6.543, -17.514, 7.0]]}, "structure_after_dft": {"cell_A": [[-4.758, -8.242, 0.0], [14.275, -13.736, 0.0], [0.0, 0.0, 27.554]], "symbols": ["Mo", "S", "S", "Mo", "S", "S", "Mo", "S", "S", "Mo", "S", "S", "Mo", "S", "S", "Mo", "S", "S", "Mo", "S", "S", "Mo", "S", "S", "Mo", "S", "S", "Mo", "S", "S", "Mo", "S", "S", "Mo", "S", "S", "Mo", "S", "S", "Mo", "S", "S", "Mo", "S", "S", "Mo", "S", "S", "Mo", "S", "S", "Mo", "S", "S", "Mo", "S", "S", "Mo", "S", "S", "Mo", "S", "S", "Se", "Se", "Se", "Se", "Se", "Se", "Se", "Se", "Se", "Se", "Se", "Se", "Se", "Se", "Se", "Se", "Ta", "Ta", "Ta", "Ta", "Ta", "Ta", "Ta", "Ta", "Ta", "Ta", "Ta", "Ta", "Ta", "Ta", "Ta", "Ta", "Ta", "Ta", "Ta", "Ta", "Ta", "Ta", "Ta", "Ta", "Ta", "Ta", "Ta", "Ta", "Ta", "Ta", "Ta", "Ta", "Ta", "Ta", "Ta", "Ta", "Ta", "Ta", "Ta", "Ta", "Ta", "Ta", "Ta", "Ta", "Ta", "Ta", "Ta", "Ta", "Ta", "Ta", "Ta", "Ta", "Ta", "Ta", "Ta", "Ta", "Ta", "Ta", "Ta", "Ta", "Ta", "Ta", "Ta", "Ta", "Se", "Se", "Se", "Se", "Se", "Se", "Se", "Se", "Se", "Se", "Se", "Se", "Se", "Se", "Se", "Se"], "positions_A": [[10.839, -35.428, 18.985], [10.839, -33.594, 20.533], [10.842, -33.599, 17.417], [9.254, -32.68, 18.977], [9.25, -30.853, 20.539], [9.26, -30.843, 17.426], [7.669, -29.932, 18.984], [7.662, -28.104, 20.547], [7.667, -28.094, 17.436], [6.08, -27.184, 18.989], [6.076, -25.351, 20.543], [6.075, -25.35, 17.432], [17.19, -40.924, 18.994], [17.185, -39.087, 20.543], [17.182, -39.097, 17.43], [15.599, -38.175, 18.986], [15.595, -36.34, 20.534], [15.598, -36.344, 17.419], [14.011, -35.427, 18.976], [14.007, -33.6, 20.538], [14.02, -33.587, 17.424], [12.426, -32.679, 18.981], [12.42, -30.856, 20.552], [12.432, -30.834, 17.445], [10.838, -29.931, 18.996], [10.835, -28.1, 20.556], [10.832, -28.094, 17.453], [9.248, -27.182, 19.0], [9.252, -25.348, 20.548], [9.245, -25.356, 17.439], [7.664, -24.437, 18.99], [7.671, -22.608, 20.546], [7.672, -22.606, 17.434], [18.767, -38.172, 18.985], [18.767, -36.344, 20.541], [18.772, -36.338, 17.428], [17.184, -35.427, 18.983], [17.185, -33.604, 20.552], [17.195, -33.586, 17.444], [15.601, -32.681, 18.998], [15.602, -30.852, 20.562], [15.599, -30.845, 17.463], [14.012, -29.932, 19.011], [14.015, -28.094, 20.556], [14.002, -28.111, 17.452], [12.423, -27.184, 19.0], [12.428, -25.347, 20.542], [12.422, -25.362, 17.429], [10.839, -24.439, 18.986], [10.845, -22.608, 20.54], [10.845, -22.61, 17.428], [9.258, -21.694, 18.989], [9.259, -19.862, 20.547], [9.257, -19.864, 17.436], [20.36, -35.43, 18.992], [20.366, -33.602, 20.554], [20.364, -33.598, 17.449], [18.777, -32.684, 19.006], [18.779, -30.847, 20.555], [18.768, -30.861, 17.45], [17.188, -29.934, 19.004], [17.188, -28.093, 20.542], [17.18, -28.114, 17.43], [-0.01, 0.007, 14.168], [-2.368, -4.127, 14.169], [0.9, -3.263, 14.164], [-1.486, -7.386, 14.165], [1.795, -6.531, 14.152], [5.062, -5.664, 14.151], [-0.595, -10.644, 14.163], [2.677, -9.792, 14.154], [5.945, -8.928, 14.143], [3.571, -13.049, 14.159], [6.836, -12.192, 14.157], [10.098, -11.324, 14.156], [4.458, -16.305, 14.153], [7.737, -15.455, 14.168], [11.003, -14.595, 14.168], [8.62, -18.711, 14.166], [12.188, -12.531, 12.951], [9.818, -16.656, 12.954], [-1.189, -2.061, 12.954], [-3.569, -6.179, 12.953], [-0.292, -5.325, 12.952], [2.977, -4.464, 12.947], [-2.679, -9.442, 12.95], [0.596, -8.586, 12.947], [3.868, -7.728, 12.942], [1.488, -11.847, 12.944], [4.758, -10.99, 12.943], [8.026, -10.128, 12.943], [7.139, -6.866, 12.942], [5.652, -14.251, 12.947], [8.92, -13.394, 12.95], [6.542, -17.51, 12.949], [-0.002, 0.002, 11.331], [-2.377, -4.122, 11.331], [0.893, -3.262, 11.329], [-1.488, -7.383, 11.33], [1.785, -6.525, 11.325], [5.057, -5.665, 11.324], [-0.596, -10.644, 11.328], [2.676, -9.788, 11.325], [5.947, -8.928, 11.321], [3.57, -13.049, 11.326], [6.84, -12.192, 11.326], [10.11, -11.332, 11.326], [4.462, -16.311, 11.325], [7.735, -15.454, 11.33], [11.004, -14.596, 11.331], [8.625, -18.715, 11.33], [12.194, -12.534, 9.816], [9.814, -16.655, 9.816], [-1.19, -2.06, 9.816], [-3.569, -6.181, 9.816], [-0.297, -5.323, 9.816], [2.974, -4.464, 9.816], [-2.677, -9.444, 9.816], [0.595, -8.585, 9.816], [3.866, -7.727, 9.816], [1.487, -11.848, 9.816], [4.758, -10.989, 9.816], [8.03, -10.131, 9.816], [7.138, -6.868, 9.816], [5.651, -14.252, 9.816], [8.922, -13.393, 9.816], [6.543, -17.514, 9.816], [0.0, 0.0, 8.2], [-2.379, -4.121, 8.2], [0.892, -3.262, 8.2], [-1.487, -7.383, 8.2], [1.784, -6.525, 8.2], [5.056, -5.666, 8.2], [-0.595, -10.646, 8.2], [2.677, -9.787, 8.2], [5.948, -8.929, 8.2], [3.569, -13.05, 8.2], [6.84, -12.191, 8.2], [10.112, -11.333, 8.2], [4.461, -16.312, 8.2], [7.732, -15.454, 8.2], [11.004, -14.595, 8.2], [8.625, -18.716, 8.2], [12.194, -12.534, 6.982], [9.814, -16.655, 6.982], [-1.19, -2.06, 6.982], [-3.569, -6.181, 6.982], [-0.297, -5.323, 6.982], [2.974, -4.464, 6.982], [-2.677, -9.444, 6.982], [0.595, -8.585, 6.982], [3.866, -7.727, 6.982], [1.487, -11.848, 6.982], [4.758, -10.989, 6.982], [8.03, -10.131, 6.982], [7.138, -6.868, 6.982], [5.651, -14.252, 6.982], [8.922, -13.393, 6.982], [6.543, -17.514, 6.982]]}}, {"contact_thickness": "1 layer", "contact_strains": [0.0186, -0.0301], "area_A2": 156.87, "weight": 0.425, "values": {"electron_barrier_eV": 0.165, "hole_barrier_eV": 1.913, "work_function_of_slab_underside_eV": 3.743, "vacuum_level_change_on_adding_sheet_eV": 0.647, "rigid_work_of_separation_J_per_m2": 0.365, "spacing_between_outer_planes_A": 3.273}, "largest_force_eV_per_A": 0.011, "structure_from_learned_potential": {"cell_A": [[-9.517, 0.0, 0.0], [-3.172, -16.484, 0.0], [0.0, 0.0, 27.647]], "symbols": ["Mo", "S", "S", "Mo", "S", "S", "Mo", "S", "S", "Mo", "S", "S", "Mo", "S", "S", "Mo", "S", "S", "Mo", "S", "S", "Mo", "S", "S", "Mo", "S", "S", "Mo", "S", "S", "Mo", "S", "S", "Mo", "S", "S", "Mo", "S", "S", "Mo", "S", "S", "Mo", "S", "S", "Mo", "S", "S", "Mo", "S", "S", "Mo", "S", "S", "Se", "Se", "Se", "Se", "Se", "Se", "Se", "Se", "Se", "Se", "Se", "Se", "Se", "Se", "Ta", "Ta", "Ta", "Ta", "Ta", "Ta", "Ta", "Ta", "Ta", "Ta", "Ta", "Ta", "Ta", "Ta", "Ta", "Ta", "Ta", "Ta", "Ta", "Ta", "Ta", "Ta", "Ta", "Ta", "Ta", "Ta", "Ta", "Ta", "Ta", "Ta", "Ta", "Ta", "Ta", "Ta", "Ta", "Ta", "Ta", "Ta", "Ta", "Ta", "Ta", "Ta", "Ta", "Ta", "Ta", "Ta", "Ta", "Ta", "Ta", "Ta", "Ta", "Ta", "Ta", "Ta", "Ta", "Ta", "Se", "Se", "Se", "Se", "Se", "Se", "Se", "Se", "Se", "Se", "Se", "Se", "Se", "Se"], "positions_A": [[-21.032, -22.664, 19.078], [-21.038, -20.833, 20.636], [-21.024, -20.83, 17.524], [-17.861, -22.661, 19.094], [-17.862, -20.825, 20.647], [-17.863, -20.824, 17.545], [-19.448, -19.912, 19.089], [-19.45, -18.079, 20.643], [-19.443, -18.076, 17.535], [-14.69, -22.665, 19.076], [-14.687, -20.834, 20.634], [-14.695, -20.832, 17.52], [-16.275, -19.913, 19.085], [-16.274, -18.082, 20.642], [-16.279, -18.082, 17.529], [-17.86, -17.166, 19.086], [-17.863, -15.332, 20.64], [-17.859, -15.333, 17.529], [-19.448, -14.42, 19.079], [-19.448, -12.588, 20.634], [-19.448, -12.585, 17.521], [-13.103, -19.92, 19.074], [-13.103, -18.089, 20.634], [-13.1, -18.087, 17.521], [-14.689, -17.173, 19.08], [-14.689, -15.341, 20.639], [-14.687, -15.342, 17.529], [-16.275, -14.423, 19.083], [-16.28, -12.592, 20.642], [-16.267, -12.593, 17.53], [-17.86, -11.675, 19.078], [-17.866, -9.843, 20.635], [-17.852, -9.841, 17.522], [-11.517, -17.168, 19.08], [-11.516, -15.338, 20.638], [-11.516, -15.336, 17.525], [-13.102, -14.426, 19.084], [-13.099, -12.593, 20.642], [-13.108, -12.596, 17.535], [-14.689, -11.68, 19.092], [-14.689, -9.843, 20.647], [-14.686, -9.849, 17.546], [-16.274, -8.928, 19.088], [-16.28, -7.094, 20.644], [-16.264, -7.095, 17.538], [-11.518, -11.675, 19.079], [-11.513, -9.842, 20.635], [-11.524, -9.842, 17.523], [-13.103, -8.928, 19.088], [-13.098, -7.093, 20.643], [-13.113, -7.095, 17.535], [-9.93, -8.928, 19.072], [-9.932, -7.097, 20.63], [-9.928, -7.094, 17.515], [-2.941, -11.762, 14.236], [-5.437, -14.118, 14.24], [-2.712, -7.058, 14.229], [-5.209, -9.405, 14.216], [-7.701, -11.765, 14.238], [-10.193, -14.126, 14.244], [0.002, 0.007, 14.246], [-2.49, -2.352, 14.244], [-4.981, -4.712, 14.217], [-7.481, -7.06, 14.222], [-9.967, -9.413, 14.242], [-4.756, -0.0, 14.241], [-7.25, -2.358, 14.231], [-9.742, -4.705, 14.242], [-10.08, -11.768, 13.011], [-3.056, -14.122, 13.016], [-9.856, -7.059, 13.004], [-2.827, -9.411, 13.005], [-5.323, -11.768, 13.009], [-7.816, -14.124, 13.014], [-10.309, -16.48, 13.016], [-9.63, -2.35, 13.011], [-2.602, -4.703, 13.005], [-5.096, -7.059, 12.999], [-7.592, -9.415, 13.004], [-2.377, 0.005, 13.015], [-4.869, -2.35, 13.009], [-7.365, -4.707, 13.003], [-2.943, -11.772, 11.381], [-5.437, -14.126, 11.384], [-2.717, -7.062, 11.378], [-5.21, -9.417, 11.375], [-7.703, -11.773, 11.383], [-10.195, -14.129, 11.386], [0.002, 0.002, 11.386], [-2.491, -2.353, 11.384], [-4.984, -4.709, 11.375], [-7.477, -7.063, 11.376], [-9.968, -9.418, 11.383], [-4.757, 0.0, 11.383], [-7.25, -2.355, 11.38], [-9.742, -4.708, 11.383], [-10.083, -11.774, 9.842], [-3.059, -14.129, 9.842], [-9.857, -7.064, 9.842], [-2.832, -9.419, 9.842], [-5.325, -11.774, 9.842], [-7.817, -14.129, 9.842], [-10.31, -16.484, 9.842], [-9.63, -2.355, 9.842], [-2.606, -4.71, 9.842], [-5.098, -7.064, 9.842], [-7.591, -9.419, 9.842], [-2.379, 0.0, 9.842], [-4.872, -2.355, 9.842], [-7.364, -4.71, 9.842], [-2.946, -11.774, 8.222], [-5.438, -14.129, 8.222], [-2.719, -7.064, 8.222], [-5.212, -9.419, 8.222], [-7.704, -11.774, 8.222], [-10.197, -14.129, 8.222], [0.0, 0.0, 8.222], [-2.492, -2.355, 8.222], [-4.985, -4.71, 8.222], [-7.478, -7.064, 8.222], [-9.97, -9.419, 8.222], [-4.758, 0.0, 8.222], [-7.251, -2.355, 8.222], [-9.744, -4.71, 8.222], [-10.083, -11.774, 7.0], [-3.059, -14.129, 7.0], [-9.857, -7.064, 7.0], [-2.832, -9.419, 7.0], [-5.325, -11.774, 7.0], [-7.817, -14.129, 7.0], [-10.31, -16.484, 7.0], [-9.63, -2.355, 7.0], [-2.606, -4.71, 7.0], [-5.098, -7.064, 7.0], [-7.591, -9.419, 7.0], [-2.379, 0.0, 7.0], [-4.872, -2.355, 7.0], [-7.364, -4.71, 7.0]]}, "structure_after_dft": {"cell_A": [[-9.517, 0.0, 0.0], [-3.172, -16.484, 0.0], [0.0, 0.0, 27.647]], "symbols": ["Mo", "S", "S", "Mo", "S", "S", "Mo", "S", "S", "Mo", "S", "S", "Mo", "S", "S", "Mo", "S", "S", "Mo", "S", "S", "Mo", "S", "S", "Mo", "S", "S", "Mo", "S", "S", "Mo", "S", "S", "Mo", "S", "S", "Mo", "S", "S", "Mo", "S", "S", "Mo", "S", "S", "Mo", "S", "S", "Mo", "S", "S", "Mo", "S", "S", "Se", "Se", "Se", "Se", "Se", "Se", "Se", "Se", "Se", "Se", "Se", "Se", "Se", "Se", "Ta", "Ta", "Ta", "Ta", "Ta", "Ta", "Ta", "Ta", "Ta", "Ta", "Ta", "Ta", "Ta", "Ta", "Ta", "Ta", "Ta", "Ta", "Ta", "Ta", "Ta", "Ta", "Ta", "Ta", "Ta", "Ta", "Ta", "Ta", "Ta", "Ta", "Ta", "Ta", "Ta", "Ta", "Ta", "Ta", "Ta", "Ta", "Ta", "Ta", "Ta", "Ta", "Ta", "Ta", "Ta", "Ta", "Ta", "Ta", "Ta", "Ta", "Ta", "Ta", "Ta", "Ta", "Ta", "Ta", "Se", "Se", "Se", "Se", "Se", "Se", "Se", "Se", "Se", "Se", "Se", "Se", "Se", "Se"], "positions_A": [[-21.032, -22.663, 19.063], [-21.04, -20.834, 20.621], [-21.021, -20.829, 17.509], [-17.861, -22.661, 19.089], [-17.86, -20.824, 20.639], [-17.865, -20.829, 17.538], [-19.448, -19.911, 19.08], [-19.451, -18.077, 20.632], [-19.439, -18.078, 17.525], [-14.689, -22.664, 19.06], [-14.683, -20.835, 20.618], [-14.697, -20.831, 17.504], [-16.275, -19.913, 19.076], [-16.272, -18.082, 20.63], [-16.283, -18.082, 17.52], [-17.861, -17.162, 19.079], [-17.864, -15.33, 20.63], [-17.862, -15.332, 17.52], [-19.448, -14.417, 19.068], [-19.448, -12.585, 20.619], [-19.446, -12.585, 17.506], [-13.102, -19.919, 19.059], [-13.101, -18.091, 20.618], [-13.102, -18.087, 17.505], [-14.688, -17.173, 19.069], [-14.687, -15.344, 20.627], [-14.689, -15.345, 17.517], [-16.274, -14.423, 19.074], [-16.28, -12.592, 20.63], [-16.267, -12.594, 17.52], [-17.86, -11.673, 19.065], [-17.868, -9.843, 20.62], [-17.851, -9.841, 17.506], [-11.517, -17.168, 19.067], [-11.515, -15.338, 20.624], [-11.515, -15.335, 17.511], [-13.103, -14.426, 19.072], [-13.096, -12.595, 20.628], [-13.111, -12.597, 17.521], [-14.689, -11.68, 19.083], [-14.688, -9.844, 20.637], [-14.689, -9.852, 17.537], [-16.274, -8.928, 19.079], [-16.282, -7.095, 20.633], [-16.26, -7.097, 17.529], [-11.518, -11.674, 19.064], [-11.51, -9.844, 20.619], [-11.526, -9.841, 17.506], [-13.103, -8.928, 19.077], [-13.094, -7.094, 20.632], [-13.118, -7.096, 17.526], [-9.93, -8.927, 19.055], [-9.931, -7.098, 20.611], [-9.929, -7.093, 17.496], [-2.942, -11.767, 14.246], [-5.438, -14.118, 14.253], [-2.714, -7.063, 14.235], [-5.211, -9.411, 14.231], [-7.707, -11.771, 14.247], [-10.197, -14.137, 14.254], [-0.001, 0.005, 14.257], [-2.49, -2.354, 14.249], [-4.985, -4.717, 14.229], [-7.483, -7.064, 14.233], [-9.97, -9.419, 14.245], [-4.759, -0.009, 14.25], [-7.255, -2.365, 14.243], [-9.746, -4.708, 14.246], [-10.084, -11.776, 13.02], [-3.059, -14.126, 13.025], [-9.857, -7.063, 13.013], [-2.83, -9.417, 13.014], [-5.323, -11.77, 13.02], [-7.817, -14.131, 13.023], [-10.313, -16.488, 13.023], [-9.632, -2.353, 13.021], [-2.604, -4.707, 13.014], [-5.098, -7.064, 13.009], [-7.592, -9.42, 13.014], [-2.378, 0.004, 13.024], [-4.873, -2.357, 13.017], [-7.368, -4.712, 13.013], [-2.945, -11.774, 11.388], [-5.439, -14.127, 11.391], [-2.718, -7.064, 11.384], [-5.212, -9.419, 11.383], [-7.705, -11.776, 11.389], [-10.196, -14.131, 11.391], [-0.001, 0.002, 11.392], [-2.492, -2.352, 11.389], [-4.984, -4.71, 11.383], [-7.479, -7.065, 11.383], [-9.97, -9.421, 11.387], [-4.758, -0.001, 11.39], [-7.252, -2.355, 11.387], [-9.744, -4.708, 11.387], [-10.083, -11.774, 9.856], [-3.059, -14.129, 9.856], [-9.857, -7.064, 9.856], [-2.832, -9.419, 9.856], [-5.325, -11.774, 9.856], [-7.817, -14.129, 9.856], [-10.31, -16.484, 9.856], [-9.63, -2.355, 9.856], [-2.606, -4.71, 9.856], [-5.098, -7.064, 9.856], [-7.591, -9.419, 9.856], [-2.379, 0.0, 9.856], [-4.872, -2.355, 9.856], [-7.364, -4.71, 9.856], [-2.946, -11.774, 8.229], [-5.438, -14.129, 8.229], [-2.719, -7.064, 8.229], [-5.212, -9.419, 8.229], [-7.704, -11.774, 8.229], [-10.197, -14.129, 8.229], [0.0, 0.0, 8.229], [-2.492, -2.355, 8.229], [-4.985, -4.71, 8.229], [-7.478, -7.064, 8.229], [-9.97, -9.419, 8.229], [-4.758, 0.0, 8.229], [-7.251, -2.355, 8.229], [-9.744, -4.71, 8.229], [-10.083, -11.774, 6.998], [-3.059, -14.129, 6.998], [-9.857, -7.064, 6.998], [-2.832, -9.419, 6.998], [-5.325, -11.774, 6.998], [-7.817, -14.129, 6.998], [-10.31, -16.484, 6.998], [-9.63, -2.355, 6.998], [-2.606, -4.71, 6.998], [-5.098, -7.064, 6.998], [-7.591, -9.419, 6.998], [-2.379, 0.0, 6.998], [-4.872, -2.355, 6.998], [-7.364, -4.71, 6.998]]}}], "notes_on_the_results": {"notes": ["in the slab's own method the sheet's conduction edge lies at +0.00 eV from the Fermi level, so with 0.1 eV of smearing electrons enter that band and hold the Fermi level there; the electron barrier uses HSE06's edge with its spin–orbit shift, which lies at +0.17 eV from that one"]}, "run_times": ["starting structure from the learned potential PET-MAD, 2 runs (138 to 159 atoms): 31 to 39 s each on 16 vCPUs (AMD EPYC).", "r²SCAN+rVV10 relaxation in our DFT code, 2 runs (138 to 159 atoms): 416 to 1,097 s each on 60 vCPUs (AMD EPYC).", "r²SCAN+rVV10 single point in our DFT code, 2 runs (138 to 159 atoms): 241 to 254 s each on 60 vCPUs (AMD EPYC).", "r²SCAN+rVV10 single points on the whole and its two parts in our DFT code, 2 runs (138 to 159 atoms): 236 to 341 s each on 60 vCPUs (AMD EPYC)."]}